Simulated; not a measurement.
{"series": "Ions by the loss of Cl from InCl3L (L neutral), in the gas", "what_changes": "the ligand L", "about": "These values are gathered from the members' own records, and the series may have further members that aren't given here. A pair of members is compared in the methods that have both. The methods disagree on it if two put it in opposite orders, each by more than any stated margin, and it's otherwise too close to tell if one is within that margin. Signs are counted likewise. A percentage is null where the mean size is within the margin. Agreement between methods doesn't show that they're right.", "quantities": [{"quantity": "the threshold at 0 K of dissociative attachment, with the electron on what is lost, in eV"}, {"quantity": "the threshold at 0 K of dissociative ionisation, in eV", "methods_and_checks": ["A threshold is the least energy that an electron has to bring for the parts at rest, with no barrier or resonance calculated, and a negative one means that the step gives out energy. Single points in PySCF, in a triple-zeta basis with diffuse functions (quadruple zeta for CCSD(T)), on ωB97X-D3(BJ) structures, with a shared spin–orbit shift and, unless the value is vertical, zero-point energy. A member may never have been made. Each ion has the lowest form that any start reached. Other isomers weren't searched for, and may lie lower. The check that follows covers only the members that are marked as within it. On 16 measured thresholds of dissociative ionisation (of halomethanes, three hydrides and three carbonyls), ωB97M-V is off by a mean of 0.25 eV (2.1%), which passes the limit of 3% that was set beforehand, as do its trends."], "members": [{"member": "e⁻ + InCl3(CO) → InCl2(CO)⁺ + Cl + 2 e⁻ (L = CO, carbonyl)", "ωB97M-V": 11.46, "PBE0-D3(BJ)": 11.38, "r²SCAN-D4": 11.47, "B2GP-PLYP-D3(BJ)": 11.4, "CCSD(T)": 11.46}, {"member": "e⁻ + InCl3(PH3) → InCl2(PH3)⁺ + Cl + 2 e⁻ (L = PH3, phosphine)", "ωB97M-V": 10.92, "PBE0-D3(BJ)": 10.84, "r²SCAN-D4": 10.93, "B2GP-PLYP-D3(BJ)": 10.86, "CCSD(T)": 10.92}, {"member": "e⁻ + InCl3(PMe3) → InCl2(PMe3)⁺ + Cl + 2 e⁻ (L = PMe3, trimethylphosphine)", "ωB97M-V": 10.39, "PBE0-D3(BJ)": 10.28, "r²SCAN-D4": 10.36, "B2GP-PLYP-D3(BJ)": 10.33}, {"member": "e⁻ + InCl3(AsH3) → InCl2(AsH3)⁺ + Cl + 2 e⁻ (L = AsH3, arsine)", "ωB97M-V": 10.93, "PBE0-D3(BJ)": 10.85, "r²SCAN-D4": 10.94, "B2GP-PLYP-D3(BJ)": 10.87, "CCSD(T)": 10.92}, {"member": "e⁻ + InCl3(NH3) → InCl2(NH3)⁺ + Cl + 2 e⁻ (L = NH3, ammine)", "ωB97M-V": 11.0, "PBE0-D3(BJ)": 10.93, "r²SCAN-D4": 11.02, "B2GP-PLYP-D3(BJ)": 10.95, "CCSD(T)": 11.01}, {"member": "e⁻ + InCl3(NHMe2) → InCl2(NHMe2)⁺ + Cl + 2 e⁻ (L = NHMe2, dimethylamine)", "ωB97M-V": 10.85, "PBE0-D3(BJ)": 10.76, "r²SCAN-D4": 10.85, "B2GP-PLYP-D3(BJ)": 10.78, "CCSD(T)": 10.84}, {"member": "e⁻ + InCl3(NMe3) → InCl2(NMe3)⁺ + Cl + 2 e⁻ (L = NMe3, trimethylamine)", "ωB97M-V": 10.81, "PBE0-D3(BJ)": 10.72, "r²SCAN-D4": 10.8, "B2GP-PLYP-D3(BJ)": 10.74}, {"member": "e⁻ + InCl3(py) → InCl2(py)⁺ + Cl + 2 e⁻ (L = py, pyridine)", "ωB97M-V": 10.49, "PBE0-D3(BJ)": 10.41, "r²SCAN-D4": 10.51, "B2GP-PLYP-D3(BJ)": 10.44}, {"member": "e⁻ + InCl3(NCMe) → InCl2(NCMe)⁺ + Cl + 2 e⁻ (L = NCMe, acetonitrile)", "ωB97M-V": 10.63, "PBE0-D3(BJ)": 10.56, "r²SCAN-D4": 10.65, "B2GP-PLYP-D3(BJ)": 10.6, "CCSD(T)": 10.67}, {"member": "e⁻ + InCl3(OH2) → InCl2(OH2)⁺ + Cl + 2 e⁻ (L = OH2, aqua)", "ωB97M-V": 11.1, "PBE0-D3(BJ)": 11.05, "r²SCAN-D4": 11.15, "B2GP-PLYP-D3(BJ)": 11.05, "CCSD(T)": 11.11}, {"member": "e⁻ + InCl3(OMe2) → InCl2(OMe2)⁺ + Cl + 2 e⁻ (L = OMe2, dimethyl ether)", "ωB97M-V": 10.9, "PBE0-D3(BJ)": 10.83, "r²SCAN-D4": 10.94, "B2GP-PLYP-D3(BJ)": 10.83, "CCSD(T)": 10.9}, {"member": "e⁻ + InCl3(thf) → InCl2(thf)⁺ + Cl + 2 e⁻ (L = thf, tetrahydrofuran)", "ωB97M-V": 10.73, "PBE0-D3(BJ)": 10.66, "r²SCAN-D4": 10.75, "B2GP-PLYP-D3(BJ)": 10.66}], "agreement": {"margin": 0.05, "all methods": {"on_each_member's_sign": {"agree": 12, "disagree": 0}, "on_each_pair's_order": {"agree": 60, "disagree": 0, "too_close_to_tell": 6}}, "PBE0-D3(BJ) against ωB97M-V": {"on_each_member's_sign": {"agree": 12, "disagree": 0}, "on_each_pair's_order": {"agree": 61, "disagree": 0, "too_close_to_tell": 5}, "mean_difference": -0.0783, "mean_absolute_difference_as_percent_of_the_mean_size": 0.7, "mean_absolute_difference_in_changes_between_members_as_percent_of_their_mean_size": 5.0}, "r²SCAN-D4 against ωB97M-V": {"on_each_member's_sign": {"agree": 12, "disagree": 0}, "on_each_pair's_order": {"agree": 60, "disagree": 0, "too_close_to_tell": 6}, "mean_difference": 0.0133, "mean_absolute_difference_as_percent_of_the_mean_size": 0.2, "mean_absolute_difference_in_changes_between_members_as_percent_of_their_mean_size": 7.3}, "B2GP-PLYP-D3(BJ) against ωB97M-V": {"on_each_member's_sign": {"agree": 12, "disagree": 0}, "on_each_pair's_order": {"agree": 61, "disagree": 0, "too_close_to_tell": 5}, "mean_difference": -0.0583, "mean_absolute_difference_as_percent_of_the_mean_size": 0.5, "mean_absolute_difference_in_changes_between_members_as_percent_of_their_mean_size": 4.1}, "CCSD(T) against ωB97M-V": {"on_each_member's_sign": {"agree": 8, "disagree": 0}, "on_each_pair's_order": {"agree": 24, "disagree": 0, "too_close_to_tell": 4}, "mean_difference": 0.005, "mean_absolute_difference_as_percent_of_the_mean_size": 0.1, "mean_absolute_difference_in_changes_between_members_as_percent_of_their_mean_size": 6.5}}}, {"quantity": "the threshold at 0 K of dissociative attachment, with the electron on what remains, in eV"}]}